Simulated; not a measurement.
{"material": "amorphous Mg₀.₆Sc₀.₄O₁.₂ on 4H-SiC", "family": "amorphous insulators on GaN and silicon carbide", "design": {"channel": "4H-SiC", "host": "Mg", "guest": "Sc", "share": 0.4, "nitrogen": 0}, "what": "one cell of amorphous Mg₀.₆Sc₀.₄O₁.₂", "formula": "Mg33Sc22O66", "method": "Quenched from the melt with the learned potential PET-MAD, which also gave the vibrations, and relaxed with its cell in r²SCAN (our DFT code). The gap with vibrations is from one snapshot, so its difference from the gap at rest is noisy. A gap is at Γ. It passes over one filled level for every 20 anions, and up to as many empty ones that are spread over fewer than ten atoms. The optical permittivity is from r²SCAN in VASP.", "check_against_measurements": {"summary": "Barriers for holes were compared with 18 photoemission values from three groups, mostly of simple oxides on GaN. A change of insulator within one group's values was 0.63 eV off, against 1.03 eV for predicting no change, but among the metal oxides alone it was hardly better than predicting no change. Barriers for electrons failed the same check (1.6 eV off, no better than no change), and oxynitrides, the interface's own dipole and the other properties are unchecked.", "properties": {"barrier for holes": {"bar": "missed, with an error in a change of 0.63 eV, where 0.5 was allowed and predicting no change gives 1.03", "least_change_taken_as_resolved": "0.65 eV"}}, "failed": {"barrier for electrons": "an error in a change of 1.63 eV, against a bar of 0.50 and 1.60 for predicting no change"}}, "known_limit": "Against 12 measured cases on GaN and SiC, ten of this method's conduction edges were within about 0.8 eV, as often high as low. MgO's was about 3 eV too low, and that of an oxide of Al and Ti 1.5 eV too high. So a change in the barrier for electrons between insulators was no better than predicting none.", "caveats": ["By our own rule, a cell is partly crystallised if its cations' strongest Bragg peak is over half a perfect crystal's. Glassy ones have 0.15 to 0.4 of it, and some lie between.", "The hybrid's gaps of these glasses can miss those of real films by about 2 eV either way. Silica's is 9.9 eV against a measured 8.9 (Afanas'ev and Stesmans, 2000), and MgO's barriers on GaN are 2.3 eV for holes and 0.1 for electrons, against a measured 1.2 and 2.8 (Supardan and colleagues, 2019)."], "quench_ps": 13.8, "partly_crystallised": false, "density_g_cm3": 3.247, "optical_permittivity_zz": 3.436, "gap_ev": {"r2scan": 3.963, "hse06": 4.938, "dielectric_dependent_pbe0": 6.051, "dielectric_dependent_pbe0_with_vibrations": 5.923}, "cations": {"Mg": {"anions_around": 4.606, "median_bond_angstrom": 2.014}, "Sc": {"anions_around": 5.909, "median_bond_angstrom": 2.116}}, "largest_force_left_ev_angstrom": 0.03, "structure_from_learned_potential": {"lattice_angstrom": [[11.322, 0.0, 0.0], [0.0, 11.322, 0.0], [0.0, 0.0, 11.322]], "sites_fractional": [["O", 0.0832, 0.9509, 0.7749], ["Sc", 0.2933, 0.228, 0.8161], ["O", 0.8931, 0.0971, 0.7091], ["Sc", 0.8468, 0.2329, 0.502], ["Sc", 0.1319, 0.7732, 0.7238], ["Mg", 0.4756, 0.9841, 0.6894], ["Mg", 0.9058, 0.9133, 0.7616], ["O", 0.2769, 0.347, 0.2133], ["O", 0.3013, 0.177, 0.3893], ["O", 0.602, 0.3886, 0.7851], ["Mg", 0.2572, 0.3978, 0.0475], ["Mg", 0.6127, 0.7867, 0.2245], ["Sc", 0.6895, 0.5963, 0.4039], ["Sc", 0.886, 0.7263, 0.5521], ["O", 0.2451, 0.6319, 0.7136], ["O", 0.4345, 0.0189, 0.5242], ["Mg", 0.867, 0.1312, 0.8777], ["O", 0.0208, 0.3522, 0.2273], ["Mg", 0.7222, 0.5773, 0.0925], ["Sc", 0.0639, 0.085, 0.6486], ["O", 0.2515, 0.8146, 0.101], ["Mg", 0.7477, 0.4418, 0.6836], ["Mg", 0.8905, 0.993, 0.087], ["Sc", 0.6575, 0.0041, 0.9175], ["Mg", 0.4642, 0.1673, 0.0583], ["O", 0.2624, 0.0821, 0.931], ["Mg", 0.1615, 0.2509, 0.4761], ["Sc", 0.691, 0.0748, 0.2432], ["O", 0.8902, 0.8426, 0.4087], ["O", 0.6814, 0.2265, 0.5956], ["Sc", 0.6665, 0.75, 0.6908], ["O", 0.8746, 0.5581, 0.433], ["Mg", 0.0992, 0.0703, 0.9051], ["O", 0.6154, 0.7155, 0.0642], ["O", 0.5101, 0.8206, 0.6377], ["O", 0.225, 0.1485, 0.6061], ["O", 0.8414, 0.9585, 0.9153], ["Mg", 0.2024, 0.928, 0.2309], ["O", 0.4306, 0.1593, 0.7278], ["O", 0.3153, 0.9001, 0.3659], ["O", 0.1071, 0.6859, 0.8955], ["O", 0.8574, 0.641, 0.98], ["Mg", 0.7291, 0.8932, 0.4495], ["Mg", 0.1975, 0.5176, 0.8318], ["Mg", 0.1394, 0.8068, 0.4546], ["Mg", 0.2593, 0.9922, 0.5162], ["O", 0.8097, 0.4293, 0.1378], ["Sc", 0.4638, 0.4533, 0.9066], ["O", 0.0859, 0.9597, 0.5139], ["O", 0.5421, 0.191, 0.3457], ["O", 0.5083, 0.6099, 0.7855], ["O", 0.0504, 0.502, 0.7234], ["Mg", 0.9858, 0.4475, 0.0758], ["O", 0.6337, 0.4789, 0.5483], ["Mg", 0.4024, 0.3126, 0.3348], ["Mg", 0.924, 0.7467, 0.2687], ["Sc", 0.9686, 0.0121, 0.3817], ["O", 0.792, 0.6113, 0.695], ["O", 0.2585, 0.5901, 0.3464], ["O", 0.6015, 0.4473, 0.0356], ["O", 0.3843, 0.2971, 0.9698], ["O", 0.3244, 0.5452, 0.9753], ["O", 0.1033, 0.0725, 0.2449], ["Mg", 0.9892, 0.4873, 0.5512], ["Mg", 0.8835, 0.4352, 0.2994], ["O", 0.521, 0.7024, 0.348], ["O", 0.7011, 0.7282, 0.506], ["O", 0.1025, 0.2058, 0.7916], ["O", 0.959, 0.7544, 0.7229], ["O", 0.7869, 0.877, 0.6337], ["O", 0.9764, 0.1314, 0.0117], ["Sc", 0.0009, 0.3513, 0.7892], ["O", 0.3417, 0.4034, 0.7628], ["O", 0.538, 0.4373, 0.3118], ["O", 0.7085, 0.1899, 0.8957], ["Mg", 0.9895, 0.1898, 0.1772], ["Mg", 0.1524, 0.4535, 0.2912], ["O", 0.0927, 0.8082, 0.2935], ["O", 0.9237, 0.8277, 0.1113], ["Mg", 0.2391, 0.1744, 0.2275], ["O", 0.7551, 0.6676, 0.2482], ["O", 0.0687, 0.5861, 0.1597], ["O", 0.3612, 0.0617, 0.169], ["O", 0.6633, 0.8189, 0.8588], ["Sc", 0.9221, 0.6034, 0.8156], ["Mg", 0.4277, 0.5644, 0.3639], ["Mg", 0.7498, 0.0478, 0.6271], ["O", 0.4338, 0.3476, 0.5166], ["Sc", 0.6062, 0.3234, 0.46], ["Mg", 0.3877, 0.7228, 0.7124], ["Mg", 0.1946, 0.6921, 0.2233], ["Mg", 0.016, 0.7053, 0.0398], ["O", 0.4961, 0.0255, 0.9654], ["O", 0.8543, 0.4201, 0.857], ["O", 0.0083, 0.1731, 0.4756], ["Sc", 0.4314, 0.8012, 0.475], ["Mg", 0.5279, 0.7285, 0.9179], ["O", 0.4045, 0.6074, 0.5393], ["O", 0.628, 0.0333, 0.7432], ["Mg", 0.7149, 0.3606, 0.9352], ["O", 0.1062, 0.4075, 0.9485], ["O", 0.7636, 0.3244, 0.3633], ["Sc", 0.4403, 0.041, 0.3426], ["Sc", 0.3463, 0.9499, 0.0005], ["O", 0.3742, 0.81, 0.8786], ["Mg", 0.2654, 0.7065, 0.9666], ["Sc", 0.4764, 0.479, 0.6467], ["O", 0.8661, 0.0837, 0.235], ["O", 0.5973, 0.9372, 0.3288], ["Sc", 0.2227, 0.5737, 0.5395], ["Sc", 0.6505, 0.3558, 0.192], ["O", 0.0714, 0.6713, 0.5379], ["O", 0.6229, 0.1989, 0.129], ["Mg", 0.3857, 0.187, 0.5589], ["Sc", 0.7707, 0.8008, 0.0089], ["Sc", 0.5982, 0.2112, 0.7523], ["O", 0.7065, 0.95, 0.1047], ["O", 0.1368, 0.4236, 0.4739], ["O", 0.8949, 0.3574, 0.6206], ["O", 0.7928, 0.06, 0.4571], ["O", 0.2717, 0.8208, 0.5847]]}, "structure_after_r2scan": {"lattice_angstrom": [[11.596, 0.33, -0.194], [0.33, 11.276, -0.164], [-0.194, -0.164, 11.148]], "sites_fractional": [["O", 0.0825, 0.9497, 0.7703], ["Sc", 0.2936, 0.2263, 0.8122], ["O", 0.8982, 0.1035, 0.7038], ["Sc", 0.8463, 0.2392, 0.4927], ["Sc", 0.1222, 0.7675, 0.726], ["Mg", 0.4813, 0.9825, 0.7001], ["Mg", 0.9122, 0.9193, 0.7549], ["O", 0.2606, 0.3406, 0.2163], ["O", 0.3014, 0.1704, 0.3905], ["O", 0.5929, 0.3857, 0.786], ["Mg", 0.2488, 0.3944, 0.0505], ["Mg", 0.6027, 0.757, 0.2419], ["Sc", 0.6887, 0.5833, 0.4324], ["Sc", 0.896, 0.7308, 0.535], ["O", 0.2415, 0.6303, 0.7181], ["O", 0.4403, 0.0057, 0.5284], ["Mg", 0.8643, 0.1334, 0.8734], ["O", 0.0071, 0.368, 0.2337], ["Mg", 0.7233, 0.5714, 0.0781], ["Sc", 0.0661, 0.0873, 0.6451], ["O", 0.2674, 0.8156, 0.1038], ["Mg", 0.7407, 0.434, 0.6875], ["Mg", 0.896, 0.0014, 0.0809], ["Sc", 0.6624, 0.0114, 0.9159], ["Mg", 0.4666, 0.1684, 0.0609], ["O", 0.264, 0.0816, 0.9302], ["Mg", 0.1598, 0.2454, 0.4723], ["Sc", 0.6959, 0.0845, 0.2441], ["O", 0.8984, 0.8394, 0.3909], ["O", 0.6901, 0.2327, 0.5982], ["Sc", 0.6832, 0.7789, 0.6815], ["O", 0.8779, 0.5634, 0.4435], ["Mg", 0.1035, 0.0756, 0.9031], ["O", 0.6321, 0.7261, 0.0718], ["O", 0.5128, 0.81, 0.6551], ["O", 0.2283, 0.1468, 0.609], ["O", 0.8448, 0.9606, 0.908], ["Mg", 0.2142, 0.9289, 0.2309], ["O", 0.4354, 0.1585, 0.7305], ["O", 0.3258, 0.8965, 0.3662], ["O", 0.1164, 0.6972, 0.8983], ["O", 0.8622, 0.6387, 0.9832], ["Mg", 0.741, 0.8999, 0.4322], ["Mg", 0.187, 0.5219, 0.8373], ["Mg", 0.1553, 0.8063, 0.457], ["Mg", 0.2655, 0.9929, 0.515], ["O", 0.8085, 0.4112, 0.1054], ["Sc", 0.4498, 0.454, 0.916], ["O", 0.0943, 0.9635, 0.5065], ["O", 0.5397, 0.1735, 0.3603], ["O", 0.4838, 0.5967, 0.8078], ["O", 0.0395, 0.5052, 0.7272], ["Mg", 0.9765, 0.455, 0.0754], ["O", 0.6223, 0.475, 0.5535], ["Mg", 0.3939, 0.3024, 0.3364], ["Mg", 0.9686, 0.7475, 0.2607], ["Sc", 0.9783, 0.0147, 0.3692], ["O", 0.7688, 0.6143, 0.6954], ["O", 0.2547, 0.5862, 0.351], ["O", 0.5935, 0.4595, 0.0323], ["O", 0.3778, 0.2951, 0.974], ["O", 0.3091, 0.5423, 0.9917], ["O", 0.1065, 0.076, 0.2403], ["Mg", 0.9907, 0.4775, 0.5526], ["Mg", 0.8592, 0.4513, 0.2884], ["O", 0.5144, 0.6902, 0.3637], ["O", 0.7075, 0.7424, 0.4915], ["O", 0.1051, 0.209, 0.7887], ["O", 0.9504, 0.7489, 0.7229], ["O", 0.8015, 0.8888, 0.6175], ["O", 0.9783, 0.1372, 0.0063], ["Sc", 0.9971, 0.3526, 0.7924], ["O", 0.3314, 0.4004, 0.7656], ["O", 0.513, 0.4189, 0.3119], ["O", 0.7067, 0.1906, 0.8971], ["Mg", 0.9854, 0.203, 0.1758], ["Mg", 0.1415, 0.4567, 0.2962], ["O", 0.1124, 0.8171, 0.2923], ["O", 0.9264, 0.8315, 0.1127], ["Mg", 0.2398, 0.1688, 0.2229], ["O", 0.7162, 0.576, 0.2555], ["O", 0.0578, 0.6022, 0.1702], ["O", 0.3695, 0.0595, 0.1688], ["O", 0.6693, 0.82, 0.8614], ["Sc", 0.9016, 0.6024, 0.8075], ["Mg", 0.4229, 0.5569, 0.3755], ["Mg", 0.7552, 0.0591, 0.6169], ["O", 0.4345, 0.3394, 0.525], ["Sc", 0.598, 0.3163, 0.4582], ["Mg", 0.3827, 0.7194, 0.7175], ["Mg", 0.2077, 0.6895, 0.2168], ["Mg", 0.0169, 0.7061, 0.0306], ["O", 0.4997, 0.0269, 0.9564], ["O", 0.843, 0.418, 0.8468], ["O", 0.0076, 0.1751, 0.4705], ["Sc", 0.431, 0.7981, 0.4894], ["Mg", 0.5401, 0.7296, 0.9139], ["O", 0.3984, 0.6028, 0.5504], ["O", 0.6376, 0.0295, 0.7317], ["Mg", 0.7184, 0.3607, 0.9444], ["O", 0.0957, 0.4144, 0.952], ["O", 0.7516, 0.3372, 0.361], ["Sc", 0.4511, 0.0264, 0.3421], ["Sc", 0.3568, 0.9524, 0.0017], ["O", 0.3822, 0.81, 0.8835], ["Mg", 0.2763, 0.7105, 0.9637], ["Sc", 0.4718, 0.4721, 0.659], ["O", 0.8717, 0.0968, 0.2312], ["O", 0.6088, 0.9286, 0.3112], ["Sc", 0.2233, 0.5682, 0.5435], ["Sc", 0.64, 0.3799, 0.1925], ["O", 0.0788, 0.6826, 0.5387], ["O", 0.6133, 0.2145, 0.1418], ["Mg", 0.3864, 0.1808, 0.5589], ["Sc", 0.7737, 0.8095, 0.0147], ["Sc", 0.5977, 0.2116, 0.749], ["O", 0.7187, 0.9728, 0.0941], ["O", 0.1384, 0.421, 0.4784], ["O", 0.8948, 0.3588, 0.6161], ["O", 0.7924, 0.0666, 0.4416], ["O", 0.2791, 0.8218, 0.5892]]}, "run_times": ["r²SCAN and HSE06 on the channel's crystal in our DFT code (8 atoms): 8 s on 16 vCPUs (Intel Xeon).", "melt, quench and vibrations of the glass with PET-MAD, 6 runs (121 atoms): 1,260 to 1,463 s each on 4 vCPUs (Intel Xeon).", "r²SCAN relaxation of the glass in our DFT code, 6 runs (121 atoms): 121 to 938 s each on 16 vCPUs (AMD EPYC).", "levels of the glass in our DFT code, once with HSE06 and twice with dielectric-dependent PBE0, 6 runs (121 atoms): 305 to 726 s each on 16 vCPUs (AMD EPYC, Intel Xeon).", "melt and quench of the insulator on the channel with PET-MAD, 10 runs (290 atoms): 762 to 1,792 s each on 16 vCPUs (AMD EPYC, Intel Xeon).", "r²SCAN relaxation of the stack in our DFT code, 10 runs (386 atoms): 202 to 842 s each on 16 vCPUs (AMD EPYC, Intel Xeon)."]}